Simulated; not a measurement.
{"formula": "LaRu2AlC", "space_group": "Cmcm", "property": "Mössbauer parameters", "of": {"nucleus": "99Ru"}, "method": {"name": "r²SCAN", "program": "dft", "known_error": "In our tests its isomer shifts missed 11 measured ones by 0.06 mm/s on average, of a range of 1.9."}, "notes": ["The parameters are for atoms at rest. Velocities are for the γ ray of 89.4 keV. The coupling is eQVzz, for the excited level's tabulated quadrupole moment Q of +231 mb (Stone, IAEA, INDC(NDS)-0833, 2021).", "The isomer shift is against Ru metal, from the density at the nucleus by a straight line that is fitted to the measured shifts of 11 sites. Four of those are complex ions, which we calculated in salts of our own choice. We haven't compared this nucleus's calculated couplings with measured ones.", "Where the asymmetry is near 1, the signs and Vzz's axis say little."], "values": {"sites": {"Ru": {"isomer_shift_mm_per_s": -0.07, "quadrupole_coupling_mm_per_s": 0.24, "Vzz_1e21_V_per_m2": 3.1, "asymmetry": 0.84, "Vzz_axis": "towards a neighbouring C"}}}, "structure": {"cell": {"a": 4.144, "b": 11.217, "c": 7.218}, "sites": [["La", "4c", 0, 0.4461, 0.25], ["Ru", "8f", 0, 0.1621, 0.0592], ["Al", "4c", 0, 0.7246, 0.25], ["C", "4a", 0, 0, 0]], "relaxed_in": "r²SCAN", "starting_structure": "a calculated one from the Alexandria database"}, "ground_state": {"method": "r²SCAN", "program": "dft", "energy_above_hull_meV_per_atom": 39, "magnetic_order": "none"}, "notes_on_the_results": {"notes": ["By Löwdin's projections, Ru's d orbitals hold 7.30 electrons, and dxy + dx²−y² − (dxz + dyz)/2 − dz² is +0.42, with z along the axis of Vzz. These counts move charge from anions to cations, so they compare only between sites with like neighbours, and to about 0.03 electron. A positive imbalance makes Vzz more positive, but uneven p orbitals, which aren't counted, often outweigh it."]}, "run_times": {"this_property": ["r²SCAN single point with electric field gradients, 2 runs (10 atoms): 13 s (1,152 k-points) and 17 s (2,400 k-points) on 16 vCPUs (AMD EPYC).", "r²SCAN single point (10 atoms, 540 k-points): 33 s on 4 vCPUs (AMD EPYC).", "Together these used 10 vCPU-minutes."]}}